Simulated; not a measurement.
{"formula": "K3Ga2As2", "space_group": "Immm", "property": "orbital make-up of the electronic states", "method": {"name": "r²SCAN+rVV10, with Löwdin's projections of the states", "program": "our DFT code", "known_error": "In our tests on 61 crystals, our DFT code and VASP agreed within 0.05 eV on a centre and 1 point on a share nine times in ten, but another choice of orbitals often changes a share by 10 to 60% of itself, and typically moves a centre by 0.1 eV, or by 0.3 for an early metal's d and 0.7 for a metal's p."}, "notes": ["Our DFT code projects the states on free atoms' orbitals, made orthogonal by Löwdin's method, and our own script averages over energy, so counts and shares are approximate.", "A shell's centre is the mean energy of the middle 80% of its filled states, over all its element's atoms, and its marks are the means around their 10% and 90% points. Its count includes its share of the bonds, so a formally empty shell has one too.", "Energies are from the Fermi level, and states are counted down to −17 eV. A shell may have gaps between its marks, so its centre is a mean and needn't be a level. Weight in a distant band can pull a mark far out, and the centre too.", "Densities of states are of both spins, and are converged to about 5%, except beside narrow peaks and in dips. Those at the Fermi level are averaged over about 0.1 eV, so beside a steep edge they take in its tail.", "The empty d shell of K isn't projected on, though those of Ca, Sr and Ba are. So the other atoms' figures take in part of that weight, and can read up to about a fifth higher than they would beside one of those three.", "The rest of the states lies in shells that aren't named, such as most elements' outer s, or in no orbital, as between the atoms. Most metals' empty p shells aren't projected on, so their neighbours' counts and shares take in part of that weight."], "structure": {"cell": {"a": 4.029, "b": 5.257, "c": 19.169}, "sites": [["K", "2a", 0, 0, 0], ["K", "4j", 0.5, 0, 0.186], ["Ga", "4i", 0, 0, 0.4375], ["As", "4j", 0.5, 0, 0.3655]], "relaxed_in": "r²SCAN+rVV10", "starting_structure": "a calculated one from the Alexandria database"}, "values": {"filled_shells": {"K 3p": {"electrons_per_atom": 6.0, "centre_eV": -15.23, "lower_mark_eV": -15.4, "upper_mark_eV": -15.0}, "Ga 4s": {"electrons_per_atom": 1.1, "centre_eV": -7.1, "lower_mark_eV": -11.4, "upper_mark_eV": -4.0}, "Ga 4p": {"electrons_per_atom": 2.2, "centre_eV": null, "lower_mark_eV": null, "upper_mark_eV": -0.5}, "As 4s": {"electrons_per_atom": 1.6, "centre_eV": -10.83, "lower_mark_eV": -11.7, "upper_mark_eV": -6.7}, "As 4p": {"electrons_per_atom": 4.1, "centre_eV": -2.56, "lower_mark_eV": -5.4, "upper_mark_eV": -1.4}}, "states_at_the_fermi_level_per_eV_per_atom": 0.27, "mean_states_per_eV_per_atom_in_ranges_from_the_fermi_level": {"−1.5 to 0 eV": 0.19, "−0.3 to 0 eV": 0.26, "0 to 0.3 eV": 0.18, "0 to 1.5 eV": 0.23}, "shares_at_the_fermi_level_percent": {"Ga 4p": 52, "As 4p": 33, "the rest": 15}, "states_at_the_fermi_level_per_eV_per_atom_of_its_element": {"Ga 4s": 0.001, "Ga 4p": 0.48, "As 4s": 0.002, "As 4p": 0.31}}, "ground_state": {"method": "r²SCAN+rVV10", "program": "our DFT code", "energy_above_hull_meV_per_atom": 0, "magnetic_order": "none"}, "notes_on_the_results": {"notes": ["Part of Ga 4p lies far down, among the s bands, which pull its lower mark down to −10.6 eV, and can pull its centre too, which comes out at −3.56 eV, so neither is given as a value.", "Within 1.5 eV of the Fermi level the density of states, per eV and atom and averaged over about 0.1 eV, is highest (0.40) at the upper end of that range. Within 1.5 eV of the Fermi level it is lowest (0.059) at −0.85 eV."]}, "run_times": {"this_property": ["Our DFT code, r²SCAN+rVV10 single point with density of states (7 atoms, 9×9×9 k-mesh, 17×17×17 k-mesh for the density of states): 47 s on 16 vCPUs (Intel Xeon)."]}}